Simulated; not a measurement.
{"formula": "MgTi4S8", "space_group": "R-3m", "property": "Bader charges", "method": {"name": "r²SCAN, with Bader's analysis of the density", "program": "our DFT code", "known_error": "In our tests on over 100 crystals, our DFT code's and VASP's mean charges of an element differed by 0.01 e in the median, and by about 0.3 e at most, in perchlorates, where our DFT code's match a calculation with all the electrons."}, "notes": ["Sites are numbered by element in the order of the structure's list, and are given only where an element's atoms differ by 0.05 e or more.", "A Bader charge is not an oxidation state: in a salt it's usually smaller, and in an alloy it also counts how the atoms share the space.", "Our own script averages the atoms' charges, and gives any maximum of the density on a bond between two like atoms of a non-metal or metalloid to those atoms.", "Electrons between the atoms, as in an electride, count as an atom's unless the density has a maximum there.", "The remaining notes are on the crystal's structure and ground state.", "Without a U, r²SCAN can turn an insulating sulfide or selenide with moments into a metal, as r²SCAN did GaV₄S₈ in our tests, though most such metals had no gap in HSE06 either.", "r²SCAN can give a metal moments that are too large, or that the real one lacks, and can choose the wrong order."], "values": {"mean_charges_e": {"Mg": 1.72, "Ti": 1.8, "S": -1.12}, "charges_of_unlike_sites_e": {"S1": -0.99, "S2": -1.16}, "mean_basin_volumes_Å3": {"Mg": 5.7, "Ti": 8.9, "S": 26.1}}, "structure": {"cell": {"a": 6.849, "c": 18.491}, "sites": [["Mg", "3a", 0, 0, 0], ["Ti", "3b", 0, 0, 0.5], ["Ti", "9d", 0.5, 0, 0.5], ["S", "6c", 0, 0, 0.2425], ["S", "18h", 0.1664, 0.8336, 0.5782]], "relaxed_in": "r²SCAN", "starting_structure": "a calculated one from the Materials Project"}, "ground_state": {"method": "r²SCAN", "program": "our DFT code", "energy_above_hull_meV_per_atom": 12, "magnetic_order": "ferromagnetic"}, "notes_on_the_results": {"notes": ["The remaining notes are on the crystal's structure and ground state.", "Another structure of this formula, one from Alexandria in space group C2/m, lies 10 meV per atom below the crystal."]}, "run_times": {"this_property": ["Our DFT code, r²SCAN single point with Bader charges (13 atoms, 8×8×8 k-mesh, spin-polarised): 18 s on 16 vCPUs (AMD EPYC)."]}}